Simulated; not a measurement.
{"material": "amorphous Ta₆₃Hf₃₇ oxide", "nominal_atomic_percent": {"Hf": 11.16, "O": 69.83, "Ta": 19.0}, "how_its_cells_were_made": "The learned potential PET-MAD-S 1.6 cooled 6 melts of about 98 atoms (starting temperature 4500 K) at 98 to 99 K/ps, with its pressure corrected to DFT's, to 45% of their starting temperature, and then to 300 K in a few ps. VASP, in r²SCAN+rVV10 without spin, then relaxed each glass's atoms and volume at 0 K. Springs kept the hot anions from pairing. So fast a quench leaves more disorder than a real glass has, and the composition may really crystallise or unmix.", "cells": 6, "density": {"method": "The volume that VASP's r²SCAN+rVV10 gave after the learned potential's quench.", "known_error": "It was 4% from the measured density (root mean square) in 45 oxide glasses and dense films.", "g_per_cm3": 8.13}, "thermal_conductivity": {"method": "Calculated by the harmonic theory of Allen and Feldman, in r²SCAN+rVV10 without spin, by our plane-wave PAW DFT code. That relaxed each cell's atoms again at its volume, to 0.003 eV/Å, and found its force constants by perturbation theory, at 500 eV and Γ. They were interpolated to 4×4×4 wavevectors, with the long-ranged forces of the Born charges. A mode's diffusivity sums its couplings to the others by the heat flux, and we gave that sum's delta function a Gaussian's standard deviation of 1 to 1.2 meV, which is four spacings of the lower half of the modes. The modes have Bose–Einstein statistics, and the structure is frozen at every temperature. Anharmonicity, the long free paths of sound waves, any electrons' heat and a film's interfaces are left out.", "known_error": "It usually reads low, and it failed its check on films. For about 55 bulk oxide glasses at room temperature, it gave a median 0.8 of the measured value, and 0.65 to 1.1 for eight in ten. About a quarter of those were measured as diffusivities, which we multiplied by our own heat capacities. For 19 oxide and nitride films the median was 0.8 too, but that range was 0.5 to 1.6, and it predicted the changes between one laboratory's films no better than assuming none. In–Zn and In–Ga–Zn oxides read 0.45 to 0.75, and no oxide of Hf or Zr could be checked. Other temperatures are nearly unchecked, and the cold values can be much lower still, as Si₃N₄'s was at 100 K.", "numerical_tests": "In tests on three to fourteen oxide cells each, other k-points, a higher cutoff or HSE06 moved the value at 300 K by under 2%. Twice the atoms moved Al₂O₃'s by 2%, and SiO₂'s by −1 ± 8%. VASP's force constants, with our own sum, agreed within 3% in two cells.", "cautions": ["Some of these results are doubtful; see the notes after them."], "at_300_k_w_per_m_k": 0.71, "its_standard_error_over_the_cells": 0.03, "by_cell_at_300_k_w_per_m_k": {"1": 0.774, "2": 0.593, "3": 0.783, "4": 0.644, "5": 0.729, "6": 0.734}, "thermal_diffusivity_at_300_k_mm2_per_s": 0.308, "by_temperature_w_per_m_k": {"100 K": 0.37, "150 K": 0.496, "200 K": 0.589, "250 K": 0.658, "300 K": 0.71, "400 K": 0.777, "500 K": 0.816, "600 K": 0.84}, "notes_on_the_results": {"cautions": ["In cell 3, some interpolated modes away from Γ are imaginary, and are left out."]}}, "minimum_thermal_conductivity": {"method": "Cahill and Pohl's formula, for comparison, with the speeds of sound from Voigt's averages of VASP's r²SCAN+rVV10 elastic constants. For those a learned potential proposed how the ions follow a strain.", "known_error": "For about 75 oxides and nitrides, the value at 300 K was a median 1.0 times the measured one, and 0.7 to 1.6 for eight in ten. Such cells' Young's moduli average about a fifth under the measured ones, so the speeds are probably a tenth low.", "longitudinal_and_transverse_speeds_km_per_s": [4.13, 2.22], "at_300_k_w_per_m_k": 0.78, "at_high_temperature_w_per_m_k": 0.85}, "thermodynamics": {"method": "Our harmonic sums over the same r²SCAN+rVV10 modes of our DFT code, at constant volume.", "known_error": "They weren't checked against measurements. They leave out anharmonicity, expansion, the glass transition and the configurational entropy.", "heat_capacity_j_per_g_k": {"100 K": 0.123, "150 K": 0.18, "200 K": 0.224, "250 K": 0.258, "300 K": 0.283, "400 K": 0.316, "500 K": 0.336, "600 K": 0.348}, "vibrational_entropy_at_300_k_j_per_k_and_mole_of_atoms": 20.5, "zero_point_energy_mev_per_atom": 70.5}, "vibrations": {"method": "Our sums over the same harmonic r²SCAN+rVV10 modes and Allen–Feldman diffusivities of our DFT code, with the cells pooled. A participation ratio is 1 where all atoms share a mode's energy equally.", "known_error": "They weren't checked against measurements. In four cells of various glasses, VASP's wavenumbers agreed within about 5 cm⁻¹ (root mean square). So small a cell describes the lowest band poorly, and overstates a localised mode's participation ratio.", "columns": ["per cent of the modes", "their mean diffusivity in mm²/s", "per cent of the conductivity at 300 K", "their mean participation ratio at Γ", "per cent of the infrared intensity at Γ, by the Born charges of every cell"], "by_wavenumber_per_cm": {"0 to 100": [11.3, 0.496, 24.3, 0.25, 0.8], "100 to 200": [18.4, 0.333, 25.7, 0.34, 4.3], "200 to 300": [15.5, 0.266, 16.0, 0.37, 13.5], "300 to 400": [13.3, 0.26, 12.0, 0.32, 15.8], "400 to 500": [12.6, 0.223, 8.5, 0.27, 17.1], "500 to 600": [8.4, 0.233, 5.0, 0.21, 13.7], "600 to 700": [7.9, 0.26, 4.2, 0.21, 18.4], "700 to 800": [5.2, 0.259, 2.2, 0.2, 9.5], "800 to 900": [4.2, 0.277, 1.5, 0.2, 4.2], "900 to 1000": [3.1, 0.139, 0.4, 0.11, 2.6], "1000 to 1100": [0.1, 0.105, 0.0, 0.04, 0.1]}}, "dielectric_response": {"method": "Perturbation theory in r²SCAN+rVV10 by our DFT code, on a shifted 2×2×2 mesh, with the ions' part from the harmonic modes at Γ. One soft mode can dominate that part in a cell, so these are medians over every cell.", "known_error": "These weren't themselves checked against measurements. In 356 oxide cells both constants were a median 2% above those of a method in VASP, whose static constant erred by about 25% against measured oxides. That one was 1.6 to 1.8 times too high for five of nine films with much La or Zr, and only 0.4 to 0.6 of the four highest measured constants, those of Nb₂O₅, SrTa₂O₆, LaLuO₃ and a bismuth borate.", "electronic_dielectric_constant": 4.34, "static_dielectric_constant": 20.1, "mean_born_charges_e": {"Hf": 5.24, "O": -2.47, "Ta": 5.98}}, "run_times": ["r²SCAN+rVV10 relaxation, perturbation theory with a field and Allen–Feldman sums in our DFT code, 6 runs (96 to 103 atoms): 557 to 874 s each on 16 vCPUs (AMD EPYC)."]}